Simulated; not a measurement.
{"series": "One O atom in each repeat of the asymmetric 61.9° boundary (1 -5 5)/(-7 -1 1) (Σ17) of Mo (bcc)", "what_changes": "its site, of which the three lowest are chosen and the rest sampled", "about": "These values are gathered from the members' own records, and the series may have further members that aren't given here. A pair of members is compared in the methods that have both. The methods disagree on it if two put it in opposite orders, each by more than any stated margin, and it's otherwise too close to tell if one is within that margin. Signs are counted likewise. A percentage is null where the mean size is within the margin. Agreement between methods doesn't show that they're right.", "quantities": [{"quantity": "the added specific resistance at 300 K, in fΩ m²", "methods_and_checks": ["Plane-wave DFT, of one flat boundary in a small repeat, which r²SCAN relaxed from learned potentials' proposals. Clean, it has about 0.95 fΩ m² in r²SCAN. A resistance is from the Landauer transmission, and leaves out the perfect crystals' ballistic one. We found no usable measurement of what a known amount of an impurity adds to a boundary's resistance. On elemental metals' clean boundaries this method missed its lab check, as in earlier studies, since real polycrystals resisted up to several times as much. These energies haven't been compared with measurements."], "members": [{"member": "number 1 of a learned potential's 60 sites", "note": "The host has changed its form, which the added resistance includes. With the guests taken out again, r²SCAN relaxes it to 0.19 eV a repeat above the clean form, where it has 1.01 fΩ m² against the clean form's 0.952.", "r²SCAN": 0.093, "PBEsol": 0.1, "LAK": 0.085}, {"member": "number 2 of a learned potential's 60 sites", "r²SCAN": 0.052, "PBEsol": 0.052, "LAK": 0.055}, {"member": "number 3 of a learned potential's 60 sites", "note": "The host has changed its form, which the added resistance includes. With the guests taken out again, r²SCAN relaxes it to 0.19 eV a repeat above the clean form, where it has 1.01 fΩ m² against the clean form's 0.952.", "r²SCAN": 0.024, "PBEsol": 0.039, "LAK": 0.006}, {"member": "number 7 of a learned potential's 60 sites", "note": "The host has changed its form, which the added resistance includes. With the guests taken out again, r²SCAN relaxes it to 0.19 eV a repeat above the clean form, where it has 1.01 fΩ m² against the clean form's 0.952.", "r²SCAN": 0.08, "PBEsol": 0.082, "LAK": 0.08}, {"member": "number 13 of a learned potential's 60 sites", "r²SCAN": 0.05, "PBEsol": 0.051, "LAK": 0.045}, {"member": "number 19 of a learned potential's 60 sites", "r²SCAN": -0.027, "PBEsol": -0.012, "LAK": -0.043}, {"member": "number 26 of a learned potential's 60 sites", "r²SCAN": 0.073, "PBEsol": 0.071, "LAK": 0.075}, {"member": "number 32 of a learned potential's 60 sites", "r²SCAN": 0.064, "PBEsol": 0.059, "LAK": 0.074}, {"member": "number 38 of a learned potential's 60 sites", "note": "Atoms in the middle between the two boundaries lie up to 0.2 Å from the crystal's sites, so the junction is strained where it meets the perfect crystals, and a longer cell may give other values.", "r²SCAN": 0.039, "PBEsol": 0.037, "LAK": 0.041}, {"member": "number 45 of a learned potential's 60 sites", "r²SCAN": 0.049, "PBEsol": 0.054, "LAK": 0.051}, {"member": "number 51 of a learned potential's 60 sites", "r²SCAN": -0.015, "PBEsol": -0.006, "LAK": -0.027}, {"member": "number 57 of a learned potential's 60 sites", "r²SCAN": 0.038, "PBEsol": 0.046, "LAK": 0.026}], "agreement": {"margin": 0.02, "all methods": {"on_each_member's_sign": {"agree": 9, "disagree": 0, "too_close_to_tell": 3}, "on_each_pair's_order": {"agree": 36, "disagree": 0, "too_close_to_tell": 30}}, "PBEsol against r²SCAN": {"on_each_member's_sign": {"agree": 10, "disagree": 0, "too_close_to_tell": 2}, "on_each_pair's_order": {"agree": 37, "disagree": 0, "too_close_to_tell": 29}, "mean_difference": 0.00442, "mean_absolute_difference_as_percent_of_the_mean_size": 11.8, "mean_absolute_difference_in_changes_between_members_as_percent_of_their_mean_size": 19.0}, "LAK against r²SCAN": {"on_each_member's_sign": {"agree": 10, "disagree": 0, "too_close_to_tell": 2}, "on_each_pair's_order": {"agree": 43, "disagree": 0, "too_close_to_tell": 23}, "mean_difference": -0.00433, "mean_absolute_difference_as_percent_of_the_mean_size": 14.9, "mean_absolute_difference_in_changes_between_members_as_percent_of_their_mean_size": 25.4}}}, {"quantity": "the segregation energy from the bulk, in eV for each guest, which favours the boundary if negative", "methods_and_checks": ["Plane-wave DFT, of one flat boundary in a small repeat, which r²SCAN relaxed from learned potentials' proposals. Clean, it has about 0.95 fΩ m² in r²SCAN. A resistance is from the Landauer transmission, and leaves out the perfect crystals' ballistic one. We found no usable measurement of what a known amount of an impurity adds to a boundary's resistance. On elemental metals' clean boundaries this method missed its lab check, as in earlier studies, since real polycrystals resisted up to several times as much. These energies haven't been compared with measurements."], "members": [{"member": "number 1 of a learned potential's 60 sites", "note": "The host has changed its form, which the added resistance includes. With the guests taken out again, r²SCAN relaxes it to 0.19 eV a repeat above the clean form, where it has 1.01 fΩ m² against the clean form's 0.952.", "r²SCAN": -2.35, "PBEsol": -2.41, "RPBE": -2.27}, {"member": "number 2 of a learned potential's 60 sites", "r²SCAN": -2.47, "PBEsol": -2.47, "RPBE": -2.3}, {"member": "number 3 of a learned potential's 60 sites", "note": "The host has changed its form, which the added resistance includes. With the guests taken out again, r²SCAN relaxes it to 0.19 eV a repeat above the clean form, where it has 1.01 fΩ m² against the clean form's 0.952.", "r²SCAN": -2.18, "PBEsol": -2.3, "RPBE": -2.14}, {"member": "number 7 of a learned potential's 60 sites", "note": "The host has changed its form, which the added resistance includes. With the guests taken out again, r²SCAN relaxes it to 0.19 eV a repeat above the clean form, where it has 1.01 fΩ m² against the clean form's 0.952.", "r²SCAN": -2.25, "PBEsol": -2.3, "RPBE": -2.13}, {"member": "number 13 of a learned potential's 60 sites", "r²SCAN": -2.21, "PBEsol": -2.22, "RPBE": -2.15}, {"member": "number 19 of a learned potential's 60 sites", "r²SCAN": -1.65, "PBEsol": -1.74, "RPBE": -1.6}, {"member": "number 26 of a learned potential's 60 sites", "r²SCAN": -1.8, "PBEsol": -1.81, "RPBE": -1.68}, {"member": "number 32 of a learned potential's 60 sites", "r²SCAN": -1.19, "PBEsol": -1.15, "RPBE": -1.08}, {"member": "number 38 of a learned potential's 60 sites", "note": "Atoms in the middle between the two boundaries lie up to 0.2 Å from the crystal's sites, so the junction is strained where it meets the perfect crystals, and a longer cell may give other values.", "r²SCAN": -0.76, "PBEsol": -0.75, "RPBE": -0.7}, {"member": "number 45 of a learned potential's 60 sites", "r²SCAN": -0.44, "PBEsol": -0.49, "RPBE": -0.42}, {"member": "number 51 of a learned potential's 60 sites", "r²SCAN": -0.82, "PBEsol": -0.79, "RPBE": -0.81}, {"member": "number 57 of a learned potential's 60 sites", "r²SCAN": -0.53, "PBEsol": -0.56, "RPBE": -0.45}], "agreement": {"margin": 0.1, "all methods": {"on_each_member's_sign": {"agree": 12, "disagree": 0}, "on_each_pair's_order": {"agree": 58, "disagree": 0, "too_close_to_tell": 8}}, "PBEsol against r²SCAN": {"on_each_member's_sign": {"agree": 12, "disagree": 0}, "on_each_pair's_order": {"agree": 58, "disagree": 0, "too_close_to_tell": 8}, "mean_difference": -0.0283, "mean_absolute_difference_as_percent_of_the_mean_size": 2.7, "mean_absolute_difference_in_changes_between_members_as_percent_of_their_mean_size": 6.3}, "RPBE against r²SCAN": {"on_each_member's_sign": {"agree": 12, "disagree": 0}, "on_each_pair's_order": {"agree": 58, "disagree": 0, "too_close_to_tell": 8}, "mean_difference": 0.0767, "mean_absolute_difference_as_percent_of_the_mean_size": 4.9, "mean_absolute_difference_in_changes_between_members_as_percent_of_their_mean_size": 6.1}}}]}